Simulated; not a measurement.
{"formula": "Cs2CO3", "space_group": "P2_1/c", "property": "relaxed structure and ground state", "method": {"name": "LDA", "program": "dft", "in_general": "The crystal is relaxed with density functional theory in a plane-wave PAW code, using LDA, the local density approximation, with spin. DFT starts from a learned potential's guess (PET-MAD or PET-OMat) where that lies near the starting structure, and from the starting structure too where the guess goes far. A few collinear magnetic orders are tried wherever a moment survives, and the relaxation keeps the starting symmetry unless such an order lowers it. All this is at 0 K, for perfectly ordered crystals, without zero-point energy, spin–orbit coupling, a Hubbard U or long-range dispersion forces.", "caveats": ["Its PAW files were made for PBE, and in tests two programs' LDA formation energies typically differed by 0.01 eV per atom, and by 0.02 in oxides."]}, "values": {"volume_Å3_per_atom": 19.15, "density_g_per_cm3": 4.71, "formation_energy_eV_per_atom": -2.015, "band_gap_eV": 3.57, "least_direct_gap_eV": 3.58, "magnetic_order": "none"}, "structure": {"cell": {"a": 6.002, "b": 10.159, "c": 7.615, "beta": 98.12}, "sites": [["Cs", "4e", 0.2378, 0.2191, 0.4774], ["Cs", "4e", 0.2587, 0.5826, 0.3119], ["C", "4e", 0.2544, 0.5808, 0.7377], ["O", "4e", 0.1005, 0.6278, 0.8214], ["O", "4e", 0.2382, 0.0377, 0.1762], ["O", "4e", 0.4253, 0.6516, 0.7121]], "relaxed_in": "LDA", "starting_structure": "a calculated one from the Materials Project", "before_relaxation": {"space_group": "P2_1/c", "cell": {"a": 6.166, "b": 10.399, "c": 7.989, "beta": 97.02}, "sites": [["Cs", "4e", 0.2385, 0.2163, 0.4773], ["Cs", "4e", 0.2582, 0.5834, 0.3183], ["C", "4e", 0.2542, 0.5803, 0.7367], ["O", "4e", 0.0982, 0.6262, 0.8141], ["O", "4e", 0.2415, 0.0364, 0.1774], ["O", "4e", 0.4234, 0.6504, 0.7154]]}}, "notes_on_the_results": {"notes": ["Relaxed Cs₂CO₃: space group P2_1/c, 24 atoms in the primitive cell, 19.15 Å³ per atom, 4.71 g/cm³", "Neighbours: Cs1 has 6 O at 2.87 to 3.23 Å [CsO₆ octahedron, uneven bonds, angles 80 to 114°; 1 more O at 3.77 Å]. Cs2 has 9 O (8 at 3.01 to 3.15 and 1 at 3.75 Å), 4 C (1 at 3.25, 1 at 3.43 and 2 at 3.47 Å) and 2 Cs at 3.71 and 3.79 Å [1 more O at 4.15 Å]. C has 3 O at 1.29 Å and 1 Cs at 3.25 Å. O1 has 1 C at 1.29 Å and 6 Cs (4 at 2.87 to 3.23 and 2 at 3.75 to 3.77 Å). O2 has 1 C at 1.29 Å and 5 Cs at 2.90 to 3.05 Å. O3 has 1 C at 1.29 Å and 5 Cs at 2.95 to 3.15 Å.", "DFT ends in this structure both from the starting structure and from a learned potential's guess.", "Formation energy: −2.015 eV per atom, from bcc Cs (space group Im-3m), graphite (space group P6_3/mmc) and O₂ molecules.", "Magnetism: no moments survive from a start with parallel spins.", "Band gap (LDA): 3.57 eV, indirect, from a point near k = (0.17, 0, −0.23) to Γ. At their nearest, the two edges' k-points lie 0.24 Å⁻¹ apart. The least direct gap is 3.58 eV, at Γ. Here k is in the reciprocal axes of the conventional cell."]}, "run_times": {"this_calculation": ["The learned potential PET-MAD, first guess at the structure, which DFT may not use (24 atoms): 13 s on 4 vCPUs (Intel Xeon).", "LDA single point, 3 runs (24 atoms): from 31 s (80 k-points) to 35 s (24 k-points, spin-polarised) on 4 vCPUs (Intel Xeon), summing to 99 s.", "LDA relaxation, 2 runs (24 atoms, 24 k-points): 9 s (2 steps) and 11 s (8 steps) on 16 vCPUs.", "LDA relaxation (24 atoms, 12 k-points, 7 steps): 19 s on 4 vCPUs (Intel Xeon).", "LDA single point with band energies (24 atoms, 24 k-points, bands at 79 k-points): 14 s on 16 vCPUs (Intel Xeon).", "LDA single point with band energies (24 atoms, 24 k-points, bands at 15 k-points): 17 s on 4 vCPUs (Intel Xeon).", "Together these used 19 vCPU-minutes."]}}